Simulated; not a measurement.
{"formula": "InV4Se8", "space_group": "F-43m", "property": "band gap and magnetic moments under pressure", "method": {"name": "r²SCAN, from cells of slightly less and more volume with the shape and atoms relaxed, at 0 K", "program": "dft", "known_error": "In our tests of r²SCAN on nine mostly stiff crystals without moments, the gap's dE/d ln V was on average 1.0 eV from the measured one and its dE/dP 7 meV per GPa, though a soft crystal's error per GPa can be many times that, and those tests say nothing of a magnet's slopes."}, "notes": ["The remaining notes are on the crystal's structure and ground state.", "r²SCAN can choose the wrong magnetic order, or give one to a crystal that really has none."], "caution": "Some of these results are doubtful; see the notes after them.", "structure": {"cell": {"a": 10.506}, "sites": [["In", "4a", 0, 0, 0], ["V", "16e", 0.3907, 0.3907, 0.3907], ["Se", "16e", 0.1406, 0.1406, 0.1406], ["Se", "16e", 0.6249, 0.6249, 0.6249]], "relaxed_in": "r²SCAN", "starting_structure": "a calculated one, made by putting other elements into a structure from the Materials Project or the Crystallography Open Database and relaxing it with the learned potential PET-OMat"}, "values": {"gap_slope_with_pressure_meV_per_GPa": -56.2, "gap_slope_with_log_volume_eV": 3.26, "least_direct_gap_slope_with_log_volume_eV": 0.72, "log_moment_slope_with_log_volume": 0.33, "hydrostatic_bulk_modulus_GPa": 58.0}, "ground_state": {"method": "r²SCAN", "program": "dft", "energy_above_hull_meV_per_atom": 0, "band_gap_eV": 0.21, "magnetic_order": "ferromagnetic"}, "notes_on_the_results": {"notes": ["With 1% less and more volume (steps of 0.01 in ln V), and the shape and atoms relaxed, in the same magnetic order, the pressure changes by +0.60 and −0.56 GPa, which is a bulk modulus of 58.0 GPa.", "The r²SCAN gap changes by −33 meV when squeezed and by +32 meV when stretched, so dE/d ln V is 3.26 eV and dE/dP is −56.2 meV per GPa.", "The least direct gap changes by −7 meV when squeezed and by +7 meV when stretched, so its dE/d ln V is 0.72 eV and its dE/dP is −12.3 meV per GPa.", "The integral of the spin density's size, which is 0.74 μB per atom, changes by −0.33% when squeezed and by +0.32% when stretched, so d ln m/d ln V is 0.33. The net moment doesn't change.", "A small strain leads to a lower energy, so the structure may be unstable, and these results are for it with its symmetry kept.", "A slope of under 1 eV in the volume is within the method's error, so even its sign is unsure.", "The remaining notes are on the crystal's structure and ground state.", "A distortion to a lower symmetry strains the crystal by up to 0.6% and shifts atoms by up to 0.04 Å, which is averaged out in the structure that is given.", "Calculated moments can open a gap as narrow as this crystal's in one that is really a metal, as r²SCAN's do in TaSe₂, though a real gap may also be wider."]}, "run_times": {"this_property": ["r²SCAN relaxation in a fixed cell, 5 runs (13 atoms, 5×5×5 k-mesh, spin-polarised): from 15 s (1 step) to 56 s (6 steps) on 16 vCPUs (AMD EPYC), summing to 2.9 min.", "r²SCAN single point with band energies, 3 runs (13 atoms, 5×5×5 k-mesh, bands at 62 k-points, spin-polarised): 23 to 30 s each on 16 vCPUs (AMD EPYC), summing to 81 s.", "Together these used 68 vCPU-minutes."]}}